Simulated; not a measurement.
{"formula": "RaSrZrSnO6", "space_group": "F-43m", "property": "refractive index and optical absorption", "method": {"name": "r²SCAN by independent particles, moved to HSE06's gap, without excitons, local fields, phonons or spin–orbit coupling", "program": "dft", "known_error": "In our tests on 54 crystals with direct gaps over 1.2 eV, it missed the refractive index measured below the gap by 3% on average, while Abbe numbers were about a quarter too high, and absorption near the edge was often only half the measured."}, "notes": ["The remaining notes are on the crystal's structure and ground state.", "Nearly all the compounds of Ra from which the hull is built are copies of like elements' compounds, so a missing competing phase is likelier than usual.", "The gap in r²SCAN is typically 20 to 30% too narrow, by our tests."], "structure": {"cell": {"a": 8.317}, "sites": [["Ra", "4a", 0, 0, 0], ["Sr", "4b", 0.5, 0.5, 0.5], ["Zr", "4c", 0.25, 0.25, 0.25], ["Sn", "4d", 0.75, 0.75, 0.75], ["O", "24g", 0.5015, 0.25, 0.25]], "relaxed_in": "r²SCAN", "starting_structure": "a guess, made by putting other elements into another crystal's structure, with its cell estimated from like compounds, by learned potentials and a fit to DFT's volumes"}, "values": {"refractive_index_at_long_wavelengths": 1.98, "electronic_permittivity": 3.92, "refractive_index_at_589_nm": 2.01, "abbe_number": 42, "onset_of_direct_absorption_at_1_per_μm_eV": 6.18, "onset_above_band_gap_eV": 0.39, "onset_of_direct_absorption_at_10_per_μm_eV": 6.44, "direct_absorption_at_589_nm_per_μm": 0, "efficiency_of_an_ideal_solar_cell_0.5_μm_thick_by_direct_absorption_percent": 0.0}, "ground_state": {"method": "r²SCAN", "program": "dft", "energy_above_hull_meV_per_atom": 27, "magnetic_order": "none"}, "notes_on_the_results": {"notes": ["Every transition is moved up by 0.91 eV, which makes the least direct gap 5.79 eV, as in HSE06. That is also its band gap.", "The transition across r²SCAN's least direct gap, at X, is forbidden or nearly so: its Kane energy 2|p|²/m is under 0.01 eV. The first transition at that point whose mean Kane energy is 1 eV or more lies 0.71 eV higher.", "Direct absorption that is under 1 per μm, but can still matter in a thick piece, begins at the least direct gap of 5.79 eV.", "Up to 13 eV, the mean ε₂, smoothed by 0.1 eV, has peaks of 8.1 at 7.3 eV and 4.9 at 10.7 eV.", "The onsets share the error of HSE06's gap. In our tests on crystals other than halides to which it gave 4 to 6 eV, HSE06 missed 14 measured band gaps by 0.4 eV on average, nearly always too narrow, and 28 edges of absorption by as much, either way."]}, "run_times": {"this_property": ["HSE06 single point (10 atoms, 4×4×4 k-mesh): 11 s on 16 vCPUs (Intel Xeon).", "r²SCAN single point with independent-particle optics, 2 runs (10 atoms, 5×5×5 k-mesh): 10 s (1 k-point for the optics, 35 empty bands) and 70 s (47 empty bands, k·p interpolation between the k-points) on 4 vCPUs (Intel Xeon).", "Together these used 8.3 vCPU-minutes."]}}